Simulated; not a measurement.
{"formula": "GeSi3", "space_group": "P-4m2", "property": "a dopant's or impurity's charge states, levels and formation energy", "of": {"defect": "F on Ge's site"}, "series": ["Guests on Ge's site in GeSi3 (P-4m2)", "F on Ge's site in different crystals"], "results": {"r²SCAN": {"method": {"name": "r²SCAN supercell at one k-point, searched from several starting structures in PBEsol, corrected for its size, and set against HSE06's band edges, with the energies of the states that are stable or nearly so from a larger supercell of 96 atoms at four k-points", "program": "VASP 6.6.1 for the supercells and the alignment of the band edges, and our DFT code for the host's permittivities, gap in HSE06 and competing phases, with our own scripts for the search, the relaxations and the size correction", "known_error": "As it's run here, against 16 measured levels of s and p elements on a site (12 in Si or Ge), this method was 0.09 eV off on average, or 7% of the gap (34% at worst), where guessing mid-gap is 31% off. That passed our mark. It gave no value for 2 more. For impurities of all sorts it missed our pass mark in Ge, since it lacked over a fifth of the levels and it often mistook the change from one guest to another: 29 levels were 24% of the gap off on average, and mostly too high. The tests of the method as it's run here weren't blind: the calculation, and our rules for which values count, were refined after results on those cases had been seen, though nothing was fitted to them. Formation energies were checked only for 8 interstitial 3d metals in Si, and were 0.43 eV (16%) from measured ones on average, and mostly too low.", "formation_energies": "They are VASP's, all shifted by under 0.01 eV, which is our DFT code's difference from it on single points at a charge of 0, each with its own elements. That is because VASP's PAW files here are lighter."}, "values": {"host_band_gap_in_HSE06_eV": 0.92, "stable_charges": [1, 0, -1], "transition_levels": [{"charges": "+1/0", "above_valence_band_eV": 0.3}, {"charges": "0/-1", "above_valence_band_eV": 0.83, "below_conduction_band_eV": 0.09}], "formation_energy_with_fermi_level_at_valence_band_top_eV": {"+1": 3.63, "0": 3.93, "-1": 4.76, "-2": 6.21}, "formation_energy_with_fermi_level_in_mid_gap_eV": 3.93, "growth_for_these_energies": {"favours_the_defect": "most", "chemical_potentials_from_elements_at_0_K_eV": {"F": -4.24, "Ge": 0.0}, "in_equilibrium_with": ["the phases into which the crystal would decompose, in its place", "elemental Ge", "elemental Si", "solid SiF₄ from the Materials Project"]}, "unpaired_electrons": {"+1": 0, "0": 1, "-1": null}}, "bader_charges": {"method": "Bader's partition of r²SCAN's density in our DFT code, on VASP's structures and spins, in units of e. They are usually much smaller than formal charges.", "doubt": "For this defect, or for many in silicon, our DFT code warned of the partition, or left some electrons in basins without a nucleus. So all these charges may be far off.", "by_the_cell's_charge": {"+1": {"guest": -0.93, "atom_that_it_replaces": -0.38, "nearest_neighbours": [{"element": "Si", "count": 1, "mean_charge": 0.55, "in_the_perfect_crystal": 0.16}]}, "0": {"guest": -0.93, "atom_that_it_replaces": -0.38, "nearest_neighbours": [{"element": "Si", "count": 1, "mean_charge": 0.71, "in_the_perfect_crystal": 0.16}]}, "−1": {"guest": -0.93, "atom_that_it_replaces": -0.38, "nearest_neighbours": [{"element": "Si", "count": 1, "mean_charge": 0.71, "in_the_perfect_crystal": 0.17}]}}}, "second_code": {"method": "Our DFT code repeated the stable states in r²SCAN as single points on VASP's structures and spins, with its own PAW files and its own energies of the elements. It then searched each for a lower electronic state, with the spin free and the atoms held. The structures, the band edges, any change in a larger supercell and any hydrogen-like estimate are taken from the first calculation, so those aren't checked.", "levels_above_valence_band": {"(+1/0)": {"VASP_eV": 0.3, "difference_as_percent_of_the_gap": -1.6}, "(0/−1)": {"VASP_eV": 0.83, "difference_as_percent_of_the_gap": -0.5}}, "formation_energy_from_the_elements_in_mid_gap": {"VASP_eV": -0.3, "dft_eV": -0.3, "difference_as_percent": 0.3}, "search_by_charge": {"+1": "It found no state more than 0.05 eV lower.", "0": "It found no state more than 0.05 eV lower.", "−1": "It found no state more than 0.05 eV lower."}}, "g0w0": {"method": "Our DFT code ran G₀W₀ from r²SCAN, without spin–orbit coupling, on the host's own cell, with a k-mesh of 4×4×3, and on the defect's closed shells, with the supercell's 48 sites and one k-point. A closed shell's quasiparticle gives the level with the atoms held, and our own code corrects that for the cell's size, taking its charge as a point. VASP's energy of the relaxation that follows is added where an electron leaves, and subtracted where one arrives. A level that takes several electrons at once is the mean of its steps. These levels weren't converged in the cell's size or checked against measurements, and a d or f level can depend strongly on the functional from which G₀W₀ starts.", "host's_gap_eV": 1.05, "levels": {"(+1/0)": {"r²SCAN's_level_as_percent_of_HSE06's_gap": 33, "G₀W₀'s_level_above_its_valence_band_eV": 0.39, "as_percent_of_its_gap": 37, "steps": [{"from_charge": 1, "to_charge": 0, "change_in_a_larger_supercell_eV": 0.06}]}}}}, "HSE06": {"method": {"name": "HSE06 supercell at one k-point, with the atoms relaxed from where r²SCAN left them after a search in PBEsol, and also from where the other hybrid did, and corrected for its size, with r²SCAN's changes of energy in a larger supercell of 96 atoms at four k-points", "program": "Our DFT code, after the semilocal runs in VASP 6.6.1, with our own scripts for the search, the relaxations and the size correction", "known_error": "As it's run here, against 18 measured levels of s and p elements on a site (13 in Si or Ge), this method was 0.08 eV off on average, or 9% of the gap (36% at worst), and mostly too high, where guessing mid-gap is 32% off. That passed our mark. For impurities of all sorts it missed our pass mark in Ge, since it lacked over a fifth of the levels and it often mistook the change from one guest to another: 30 levels were 24% of the gap off on average, and mostly too high. The tests of the method as it's run here weren't blind: the calculation, and our rules for which values count, were refined after results on those cases had been seen, though nothing was fitted to them."}, "values": {"host_band_gap_eV": 0.91, "stable_charges": [1, 0, -1], "transition_levels": [{"charges": "+1/0"}, {"charges": "0/-1", "below_conduction_band_eV": 0.09}]}}, "DD-RSH-CAM": {"method": {"name": "DD-RSH-CAM supercell at one k-point, with the atoms relaxed from where r²SCAN left them after a search in PBEsol, and corrected for its size, with r²SCAN's changes of energy in a larger supercell of 96 atoms at four k-points", "program": "Our DFT code, after the semilocal runs in VASP 6.6.1, with our own scripts for the search, the relaxations and the size correction", "known_error": "As it's run here, against 16 measured levels of s and p elements on a site (13 in Si or Ge), this method was 0.10 eV off on average, or 10% of the gap (42% at worst), and mostly too high, where guessing mid-gap is 31% off. That passed our mark. It gave no value for 2 more. For impurities of all sorts it missed our pass mark in Ge, since it lacked over a fifth of the levels and it often mistook the change from one guest to another: 30 levels were 23% of the gap off on average, and mostly too high. The tests of the method as it's run here weren't blind: the calculation, and our rules for which values count, were refined after results on those cases had been seen, though nothing was fitted to them."}, "values": {"host_band_gap_eV": 0.86, "stable_charges": [1, 0, -1], "transition_levels": [{"charges": "+1/0"}, {"charges": "0/-1", "below_conduction_band_eV": 0.11}]}}}, "formation_energy_from_the_elements_in_mid_gap": {"about": "The guest comes from its element at 0 K, and any atom that it replaces returns to its own, so no compound limits their chemical potentials. The Fermi level is in the middle of HSE06's gap, and each method has its own lowest charge there. The elements have r²SCAN's structures and magnetic orders in each method, but for weak moments and moves worth under 0.05 eV, and any change that r²SCAN found in a larger supercell is added in each. Unless it's noted otherwise, the r²SCAN and rev-vdW-DF2 values are VASP's, shifted by our DFT code's difference from it on single points in r²SCAN. The HSE06 value comes from the same code and supercells as its levels, with no dispersion forces. The rev-vdW-DF2 value comes from single points in VASP on r²SCAN's structures and spins, at each charge within 0.5 eV of the lowest in r²SCAN. HSE06's and rev-vdW-DF2's formation energies haven't been checked against measurements.", "r²SCAN": {"program": "VASP, shifted towards our DFT code", "charge": 0, "energy_eV": -0.3}, "HSE06": {"program": "our DFT code", "charge": 0, "by_charge_with_fermi_level_at_valence_band_top_eV": {"+1": -0.3, "−1": 0.81}}, "rev-vdW-DF2": {"program": "VASP, shifted towards our DFT code", "charge": 0, "energy_eV": -0.57}}, "explaining_quantities": {"about": "These are for the first supercell, and the charges that came out stable, except those whose energy is only an estimate. Each functional relaxes from the last one's structure, and stops once it's predicted to gain under 8 meV more (16 in r²SCAN, after its first step), so distances may be a few hundredths of an Å off its own minimum, or still the last one's. One k-point can split bonds that should be equal, by as much as 6% for a soft centre in a narrow gap, and so a splitting of that size doesn't show a real distortion. A guest's move off its site may be false too. Orbitals are Kohn–Sham ones at the supercell's one k-point, which misses the band edges, and count from that functional's own valence-band top with no correction for the cell's charge, so they aren't transition levels. The nearest atoms needn't all be bonded.", "host_band_edges_on_r²SCAN's_structure_with_the_mean_potentials_aligned": {"r²SCAN": {"valence_band_top_eV": 0.0, "conduction_band_bottom_eV": 0.57}, "HSE06": {"valence_band_top_eV": -0.23, "conduction_band_bottom_eV": 0.69}}, "host_static_permittivity_in_r²SCAN_principal_values": [12.4, 12.4, 12.4], "r²SCAN": {"moments_and_shares": "within VASP's atomic spheres", "nearest_atoms_of_the_replaced_atom_Å": {"Si": [2.39, 2.39, 2.4, 2.4]}, "by_charge": {"+1": {"nearest_atoms_Å": {"Si": [1.73, 2.33, 3.12, 3.12]}, "guest_off_its_site_Å": 1.17, "largest_move_of_a_host_atom_Å": 0.25, "the_cell's_moment_μB": 0, "highest_filled_orbital": {"eV": -0.43, "percent_on_the_guest": 1}, "lowest_empty_orbital": {"eV": 0.56, "percent_on_the_guest": 5}}, "0": {"nearest_atoms_Å": {"Si": [1.66, 2.71, 2.89, 2.95]}, "guest_off_its_site_Å": 1.1, "largest_move_of_a_host_atom_Å": 0.38, "the_cell's_moment_μB": 1, "moment_on_the_guest_μB": 0.02, "highest_filled_orbital": {"eV": 0.04, "percent_on_the_guest": 3}, "lowest_empty_orbital": {"eV": 0.86, "percent_on_the_guest": 1}}, "-1": {"is_settled": false, "nearest_atoms_Å": {"Si": [1.65, 2.72, 2.86, 2.95]}, "guest_off_its_site_Å": 1.09, "largest_move_of_a_host_atom_Å": 0.31, "the_cell's_moment_μB": 2, "moment_on_the_guest_μB": 0.02, "highest_filled_orbital": {"eV": 0.41, "percent_on_the_guest": 2}, "lowest_empty_orbital": {"eV": 0.91, "percent_on_the_guest": 1}}}}, "HSE06": {"moments_and_shares": "Hirshfeld's and Voronoi's, in our DFT code", "nearest_atoms_of_the_replaced_atom_Å": {"Si": [2.39, 2.39, 2.4, 2.4]}, "by_charge": {"+1": {"nearest_atoms_Å": {"Si": [1.72, 2.34, 3.12, 3.13]}, "guest_off_its_site_Å": 1.17, "largest_move_of_a_host_atom_Å": 0.26, "the_cell's_moment_μB": 0, "highest_filled_orbital": {"eV": -0.46, "percent_on_the_guest": 1}, "lowest_empty_orbital": {"eV": 0.96, "percent_on_the_guest": 6}}, "0": {"nearest_atoms_Å": {"Si": [1.65, 2.74, 2.9, 2.96]}, "guest_off_its_site_Å": 1.12, "largest_move_of_a_host_atom_Å": 0.38, "the_cell's_moment_μB": 1, "moment_on_the_guest_μB": 0.03, "highest_filled_orbital": {"eV": 0.07, "percent_on_the_guest": 4}, "lowest_empty_orbital": {"eV": 1.21, "percent_on_the_guest": 2}}}}, "DD-RSH-CAM": {"moments_and_shares": "Hirshfeld's and Voronoi's, in our DFT code", "nearest_atoms_of_the_replaced_atom_Å": {"Si": [2.39, 2.39, 2.4, 2.4]}, "by_charge": {"+1": {"nearest_atoms_Å": {"Si": [1.64, 2.37, 3.11, 3.11]}, "guest_off_its_site_Å": 1.18, "the_cell's_moment_μB": 0, "highest_filled_orbital": {"eV": -0.44, "percent_on_the_guest": 1}, "lowest_empty_orbital": {"eV": 0.86, "percent_on_the_guest": 6}}, "0": {"nearest_atoms_Å": {"Si": [1.59, 2.77, 2.91, 2.95]}, "guest_off_its_site_Å": 1.13, "largest_move_of_a_host_atom_Å": 0.39, "the_cell's_moment_μB": 1, "moment_on_the_guest_μB": 0.03, "highest_filled_orbital": {"eV": 0.06, "percent_on_the_guest": 4}, "lowest_empty_orbital": {"eV": 1.19, "percent_on_the_guest": 2}}}}}, "structure": {"host": {"relaxed_in": "r²SCAN", "relaxed_by": "our DFT code", "cell": {"a": 3.886, "c": 5.493}, "sites": [["Ge", "1a", 0, 0, 0], ["Si", "1c", 0.5, 0.5, 0.5], ["Si", "2g", 0, 0.5, 0.2549]], "starting_structure": "an ordered model of a disordered alloy, made by putting other elements into a structure from the Materials Project or the Crystallography Open Database and relaxing it with the learned potential PET-OMat"}, "defect_in_r²SCAN": {"supercell_vectors_Å": [[-3.886, -7.771, -5.493], [3.886, -7.771, 5.493], [-7.771, 3.886, 5.493]], "the_16_nearest_atoms_from_the_guest_by_charge_Å": {"+1": [["Si", 1.67, -0.04, -0.46], ["Si", -2.28, -0.05, -0.46], ["Si", 1.75, 1.95, -1.7], ["Si", -0.25, 1.68, 2.62], ["Si", -0.26, -1.74, 2.62], ["Si", 1.74, -2.03, -1.69], ["Si", -2.15, 1.97, -1.66], ["Si", -2.14, -2.06, -1.66], ["Si", -0.22, 1.91, -3.0], ["Si", -0.21, -2.0, -3.01], ["Ge", 3.5, -0.04, 1.14], ["Ge", -0.21, 3.66, 1.14], ["Ge", -0.26, -3.73, 1.15], ["Ge", -4.04, -0.05, 1.16], ["Si", 1.73, 3.83, -0.29], ["Si", 1.67, -3.9, -0.27]], "0": [["Si", -1.5, 0.05, -0.72], ["Si", 2.66, 0.06, -0.54], ["Si", 0.64, -1.52, 2.37], ["Si", 0.64, 1.64, 2.37], ["Si", -1.39, -1.94, -1.96], ["Si", -1.4, 2.06, -1.93], ["Ge", -3.25, 0.05, 0.9], ["Si", 2.58, -1.87, -1.86], ["Ge", 0.6, -3.57, 0.9], ["Si", 2.56, 2.0, -1.85], ["Si", 0.62, -1.89, -3.21], ["Si", 0.6, 2.0, -3.18], ["Ge", 0.6, 3.69, 0.9], ["Si", -1.34, -3.79, -0.5], ["Si", -1.34, 3.91, -0.51], ["Si", -1.31, -1.83, 3.68]], "-1, not settled": [["Si", 0.05, 1.48, 0.73], ["Si", 0.06, -2.66, 0.57], ["Si", -1.58, -0.66, -2.29], ["Si", 1.7, -0.67, -2.31], ["Si", -1.95, 1.4, 1.94], ["Si", 2.05, 1.38, 1.94], ["Ge", 0.07, 3.22, -0.89], ["Si", -1.89, -2.55, 1.86], ["Si", -1.89, -0.6, 3.2], ["Si", 2.01, -2.58, 1.87], ["Ge", -3.65, -0.62, -0.95], ["Si", 2.01, -0.62, 3.2], ["Ge", 3.75, -0.61, -0.92], ["Si", -3.81, 1.3, 0.49], ["Si", 3.91, 1.32, 0.49], ["Si", -1.86, 1.28, -3.63]]}}}, "notes": {"on all the methods": ["Charges from +3 to −3 were calculated, in a supercell of 48 atoms whose images lie 10.3 Å apart. There, at one mean-value k-point, away from Γ, VASP relaxed 65 defect structures with PBEsol, and then, with r²SCAN, the best at each charge that the defect held. A relaxation stops, often at its first step in the second functional, once it is predicted to gain under 4 meV more in the first or 8 meV in the second (16 after its first step), and that gain is counted. One that runs out of steps may have up to 50 meV left. The size correction (after Kumagai and Oba) uses a static permittivity of 12.4. Of the structures in PBEsol, 36 began from random distortions, at charges of +1, 0 and −1. Where PBEsol left other forms near the best there, the lowest few were relaxed in r²SCAN too. Last, three in PBEsol began from the best structure of a nearby charge. That stage, with its finds carried to nearby charges, lowered the first supercell's own state by 0.06 eV at 0. Since the first supercell's size can decide between close structures, five more of them, at charges of +1, 0 and −1, were relaxed in r²SCAN in a larger one too. No clearly lower state came of that.", "Only the nearest neighbours are listed, so longer bonds may be left out.", "Every value leaves out spin–orbit coupling, which in r²SCAN narrows the host's gap by 0.04 eV (7%).", "The host was relaxed with its symmetry kept. On a coarser k-mesh that both codes took, VASP's gap with the supercell's PAW files differs from our DFT code's in HSE06 by +0.010 eV (+1.1%), and in DD-RSH-CAM by +0.031 eV (+3.5%).", "DD-RSH-CAM's share of exact exchange comes from the electronic permittivity in r²SCAN, and wasn't made self-consistent. Fitted to the screening in the random-phase approximation on r²SCAN's bands, its inverse range is 1.23 Å⁻¹.", "The search can still miss a lower structure. In 91 settled defects of a random sample, twelve further random starting structures at each charge that they held lowered the least energy at some Fermi level by over 0.1 eV in 11, in r²SCAN's first supercell. The median of those falls was 0.4 eV (17% of the gap), and the largest 1.9 eV. Counting unstable charges too, 27 of 424 states fell by over 0.1 eV. This record's values include no such further random structures.", "At a charge of 0, the stage with random starts replaced the search's earlier state, for a gain of under 0.5 eV. That earlier state may not have gone on to any larger supercell or hybrid, where it could be the lower. ", "To scale any error here, 0.1 eV is 11% of this crystal's gap in HSE06. The tests and other runs of ours that the methods' notes cite mostly used earlier builds of the programs."], "on r²SCAN": ["Aligned by the mean electrostatic potential, HSE06's valence-band top lies 0.23 eV below r²SCAN's, and its conduction-band bottom 0.12 eV above r²SCAN's, whose gap is 0.57 eV with the supercell's settings. Unless it is said below, a deep level stays put while those edges move, so its depth changes by that edge's shift.", "With r²SCAN, VASP also relaxed the states that are stable or nearly so in a larger supercell, of 96 atoms whose images lie 13.5 Å apart, and corrected them likewise. That changed their energies by +0.16 eV at +1, +0.23 eV at 0 and +0.15 eV at −1. In that cell they and the perfect crystal were last relaxed with four k-points in place of one, which by itself changed their energies by up to 0.05 eV. The results include those changes, while the structures and the relaxation that follows a capture are the first cell's. Any other charge takes the change of the nearest one that was repeated. Counting from the valence-band top, the first cell alone gave (+1/0) at 0.24 eV; (0/−1) at 0.91 eV. A still larger cell might move the formation energy by up to as much again, either way.", "At a charge of +1, it has 2 Si at 1.73 to 2.33 Å, where Ge had 4 Si at 2.39 Å (of which 2 Si are now 3.12 to 3.16 Å away), and lies 1.2 Å off the site.", "These energies put the crystal 8 meV per atom above its competing phases of other formulas, which is within the functional's error, so it is taken as level with them, which narrows the chemical potentials' range or fixes them.", "At a charge of +1 the defect can capture an electron from the conduction-band bottom, which frees 0.62 eV. The atoms then move, by 3.1 amu^½ Å in mass-weighted distance, and give 0.37 eV to phonons. By the forces that set off that motion, the phonons' mean energy is 36 meV. Any error in HSE06's gap passes into these energies. In our tests of an earlier version of this method in GaN, emission peaks were 0.15 to 0.9 eV too low, or 4 to 26% of its gap. In r²SCAN a larger supercell with four k-points makes the relaxation energy 68% lower. If the defect's level is nearly degenerate, those four can hide a real Jahn–Teller distortion, and that cell's value may itself be too low. Neither cell's value is known to be right. This capture's own is the first cell's, so it and the distance, Huang–Rhys factor, barrier and emission that go with it can't be trusted. The zero-phonon line doesn't depend on it.", "The spin isn't settled, since in the first supercell, with no unpaired electrons the charge of −1 lies only about 0.10 eV higher than with two.", "With the Fermi level at the valence-band top, the formation energy is 8.22 eV at a charge of −3. By these runs that charge is never stable, and in a larger cell the defect may not keep it.", "F₂ is taken as no richer than at 1000 K and 1 bar, and all else is at 0 K.", "At a charge of −2, where it isn't stable, the last carriers may be the band's own, which only so small a cell holds near the defect. The level (0/−1) lies inside r²SCAN's own conduction band, and would leave the gap if it moved with that edge to HSE06's. The level (0/−1) lies so near the conduction-band bottom that the charge −1 may not be stable.", "The chemical potentials rest on energies at 0 K in r²SCAN, by our DFT code, of the elements, the host and any competing phases, each relaxed within its symmetry and searched for lower magnetic states in small cells. Those phases were picked from lists of known and predicted crystals by earlier calculations and learned potentials' estimates, so one may have been missed. Unmeasured cells that seem to be only the host with a little of the guest weren't counted.", "The potentials depend on a compound that is made of molecules, and is counted as a solid at 0 K. If it's a gas in a real growth, the defect's cost could differ by an eV or more."], "on HSE06": ["Our DFT code then relaxed the perfect cell and seven of the defect's structures in HSE06, on the same lattice. The perfect cell's atoms hardly moved. The valence-band top and the gap of 0.91 eV are HSE06's by our DFT code for the crystal's own cell, whose atoms were relaxed likewise, but on a k-mesh and with its symmetry kept. That narrowed the gap by 0.01 eV.", "At each structure's end our DFT code searched for a lower electronic state, with the net spin free. The atoms were held in that search, so it can miss a state that is lower only once they have moved. For the states that count it found none more than 0.03 eV lower.", "At a charge of −1 the defect was also relaxed from the structure and spin that it has in DD-RSH-CAM, which gave no clearly lower state that it holds tightly.", "With r²SCAN, VASP also relaxed the states that are stable or nearly so in a larger supercell, of 96 atoms whose images lie 13.5 Å apart, and corrected them likewise. That changed their energies by +0.16 eV at +1, +0.23 eV at 0 and +0.15 eV at −1. In that cell they and the perfect crystal were last relaxed with four k-points in place of one, which by itself changed their energies by up to 0.05 eV. HSE06 wasn't run in that cell, and its energies at those charges are given the same changes. Any other charge takes the change of the nearest one that was repeated.", "As the Fermi level rises through the gap, the defect's charge goes from +1 to 0, then −1. (+1/0) lies 0.29 eV above the valence-band top and 0.62 eV below the conduction-band bottom. (0/−1) lies 0.82 eV above the valence-band top and 0.09 eV below the conduction-band bottom.", "Counting from the valence-band top, the study from r²SCAN's energies, in HSE06's gap of 0.92 eV on r²SCAN's structure, has (+1/0) at 0.30 eV; (0/−1) at 0.83 eV.", "At a charge of +1, it has 2 Si at 1.72 to 2.34 Å, where Ge had 4 Si at 2.39 Å (of which 2 Si are now 3.14 Å away), and lies 1.2 Å off the site. At a charge of 0, with one unpaired electron and 50% of the atoms' spin on one Si, it has 1 Si at 1.65 Å, where Ge had 4 Si at 2.39 Å (of which 3 Si are now 2.74 to 2.96 Å away), and lies 1.1 Å off the site.", "The defect's own relaxation in HSE06 gained 0.01 eV at +1, 0.02 eV at 0, 0.01 eV at −1, 0.02 eV at −2 and 0.01 eV at −3.", "At a charge of +1 the defect can capture an electron from the conduction-band bottom, which frees 0.62 eV. The atoms then move, by 3.3 amu^½ Å in mass-weighted distance, and give 0.40 eV to phonons. By the forces that set off that motion, the phonons' mean energy is 37 meV. Any error in HSE06's gap passes into these energies. This hybrid's light, as it's calculated here, wasn't checked against measurement. In r²SCAN a larger supercell with four k-points makes the relaxation energy 68% lower. If the defect's level is nearly degenerate, those four can hide a real Jahn–Teller distortion, and that cell's value may itself be too low. Neither cell's value is known to be right. This capture's own is the first cell's, so it and the distance, Huang–Rhys factor, barrier and emission that go with it can't be trusted. The zero-phonon line doesn't depend on it.", "The level (0/−1) lies so near the conduction-band bottom that the charge −1 may not be stable."], "on DD-RSH-CAM": ["Our DFT code then relaxed the perfect cell and six of the defect's structures in DD-RSH-CAM, on the same lattice. The perfect cell's atoms hardly moved. The valence-band top and the gap of 0.86 eV are DD-RSH-CAM's by our DFT code for the crystal's own cell, whose atoms were relaxed likewise, but on a k-mesh and with its symmetry kept. That narrowed the gap by 0.03 eV. DD-RSH-CAM's share of exact exchange falls from 100% at short range to 8% at long range, which is the inverse of the crystal's electronic permittivity, and is half way between at 0.4 Å.", "At each structure's end our DFT code searched for a lower electronic state, with the net spin free. The atoms were held in that search, so it can miss a state that is lower only once they have moved. For the states that count it found none more than 0.03 eV lower.", "With r²SCAN, VASP also relaxed the states that are stable or nearly so in a larger supercell, of 96 atoms whose images lie 13.5 Å apart, and corrected them likewise. That changed their energies by +0.16 eV at +1, +0.23 eV at 0 and +0.15 eV at −1. In that cell they and the perfect crystal were last relaxed with four k-points in place of one, which by itself changed their energies by up to 0.05 eV. DD-RSH-CAM wasn't run in that cell, and its energies at those charges are given the same changes. Any other charge takes the change of the nearest one that was repeated.", "As the Fermi level rises through the gap, the defect's charge goes from +1 to 0, then −1. (+1/0) lies 0.27 eV above the valence-band top and 0.59 eV below the conduction-band bottom. (0/−1) lies 0.75 eV above the valence-band top and 0.11 eV below the conduction-band bottom.", "Counting from the valence-band top, the study from r²SCAN's energies, in HSE06's gap of 0.9 eV, has (+1/0) at 0.30 eV; (0/−1) at 0.83 eV. That puts (+1/0) 0.62 eV and (0/−1) 0.09 eV below HSE06's conduction-band bottom.", "The defect's own relaxation in DD-RSH-CAM gained 0.06 eV at +1, 0.05 eV at 0, 0.05 eV at −1, 0.04 eV at −2 and 0.04 eV at −3.", "At a charge of +1 the defect can capture an electron from the conduction-band bottom, which frees 0.59 eV. The atoms then move, by 3.3 amu^½ Å in mass-weighted distance, and give 0.35 eV to phonons. By the forces that set off that motion, the phonons' mean energy is 30 meV. Any error in DD-RSH-CAM's gap passes into these energies. This hybrid's light, as it's calculated here, wasn't checked against measurement. In r²SCAN a larger supercell with four k-points makes the relaxation energy 68% lower. If the defect's level is nearly degenerate, those four can hide a real Jahn–Teller distortion, and that cell's value may itself be too low. Neither cell's value is known to be right. This capture's own is the first cell's, so it and the distance, Huang–Rhys factor, barrier and emission that go with it can't be trusted. The zero-phonon line doesn't depend on it.", "The level (0/−1) lies so near the conduction-band bottom that the charge −1 may not be stable."]}, "run_times": ["HSE06 single point, with a search for lower states, in our DFT code (48 atoms): 136 s on 8 vCPUs (AMD EPYC).", "HSE06 relaxation, with a search for lower states, in our DFT code, 7 runs (48 atoms): 58 to 564 s each on 8 vCPUs (AMD EPYC).", "HSE06 band edges of the host in our DFT code, 2 runs (4 atoms): 7 to 12 s each on 16 vCPUs (AMD EPYC, Intel Xeon).", "HSE06 relaxation of the host's own cell in our DFT code (4 atoms): 11 s on 8 vCPUs (Intel Xeon).", "HSE06 relaxation, with a search for lower states, in our DFT code (48 atoms): 19 s on one H200.", "DD-RSH-CAM single point, with a search for lower states, in our DFT code (48 atoms): 174 s on 8 vCPUs (AMD EPYC).", "DD-RSH-CAM relaxation, with a search for lower states, in our DFT code, 7 runs (48 atoms): 75 to 921 s each on 8 vCPUs (AMD EPYC, Intel Xeon).", "DD-RSH-CAM band edges of the host in our DFT code, 2 runs (4 atoms): 8 to 14 s each on 16 vCPUs (AMD EPYC, Intel Xeon).", "DD-RSH-CAM relaxation of the host's own cell in our DFT code (4 atoms): 11 s on 8 vCPUs (AMD EPYC).", "DD-RSH-CAM relaxation, with a search for lower states, in our DFT code (48 atoms): 37 s on one H100.", "HSE06 relaxation, with a search for lower states, in our DFT code (48 atoms): 14 s on one H100.", "HSE06 single point, with a search for lower states, in our DFT code (48 atoms): 12 s on one H200.", "DD-RSH-CAM single point, with a search for lower states, in our DFT code (48 atoms): 18 s on one H200.", "HSE06 single point of a reference in our DFT code, 2 runs (2 atoms): 5 to 20 s each on 8 vCPUs (AMD EPYC).", "r²SCAN single point, with a search for lower states, in our DFT code, 4 runs (48 atoms): 29 to 89 s each on 8 vCPUs (AMD EPYC).", "r²SCAN single point of a reference in our DFT code, 2 runs (2 atoms): 4 to 5 s each on 8 vCPUs (AMD EPYC).", "G₀W₀ of the host in our DFT code (4 atoms): 7 s on 16 vCPUs (AMD EPYC).", "G₀W₀ of a doped supercell in our DFT code (48 atoms): 27 s on 16 vCPUs (AMD EPYC)."]}